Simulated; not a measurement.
{"formula": "Ge2Se3S", "space_group": "Cm", "property": "Seebeck coefficient against doping and temperature", "of": {"carriers": "electrons"}, "method": {"name": "Boltzmann equation at a constant relaxation time, on HSE06's bands with spin–orbit coupling, as our own script fitted them to its levels and r²SCAN's", "program": "The DFT code and BoltzTraP2 26.3.1", "known_error": "In our only tests with gaps over 1 eV in r²SCAN, on three oxides and TiCoSb, whose gaps reach 2.2 eV, it fell short of all 14 measured coefficients, typically by a third."}, "notes": ["BoltzTraP2 interpolated the bands from 362 k-points that symmetry leaves distinct, and misses further points near the edges by about 1 meV.", "Each mass is that of one parabolic band with as many electrons and the same conductivity or Seebeck coefficient.", "The values without an axis are for grains of all orientations side by side. In so low a symmetry the axes are the conductivity's principal ones, which are found anew at each doping and temperature.", "While one sign of carrier conducts, the coefficient depends on how the relaxation time changes with energy, and not on its length. The second set of values has scattering in proportion to the density of states, which in doped crystals missed measurements by more, nearly always falling short, and sometimes had the wrong sign.", "Doping only moves the Fermi level in the static crystal's bands, which is crude at 10²¹ per cm³. Phonon drag and polarons are left out, and whether the crystal can be so doped or so heated isn't calculated.", "The remaining notes are on the crystal's structure and ground state.", "The gap in r²SCAN+rVV10 is typically 20 to 30% too narrow, by our tests."], "caution": "Some of these results are doubtful; see the notes after them.", "structure": {"cell": {"a": 10.997, "b": 6.062, "c": 6.196, "beta": 124.58}, "sites": [["Ge", "4b", 0, 0.2476, 0], ["Se", "2a", 0.1346, 0, 0.355], ["Se", "2a", 0.3659, 0, 0.081], ["Se", "2a", 0.6286, 0, 0.9065], ["S", "2a", 0.8751, 0, 0.6771]], "relaxed_in": "r²SCAN+rVV10", "starting_structure": "a calculated one from the Open Quantum Materials Database"}, "values": {"net_doping_per_cm3": [1e+18, 1e+19, 1e+20, 1e+21], "seebeck_coefficient_microvolt_per_K": {"300 K": [-406, -215, -70, null], "600 K": [-498, -302, -129, null], "900 K": [-556, -359, -177, -84]}, "seebeck_coefficient_with_scattering_by_density_of_states_microvolt_per_K": {"300 K": [-355, -170, -42, null], "600 K": [-444, -250, -83, null], "900 K": [-495, -298, -116, 10]}, "seebeck_coefficient_by_axis_microvolt_per_K": {"best conducting": {"300 K": [-405, -215, -70, null], "600 K": [-497, -302, -129, null], "900 K": [-557, -361, -180, -86]}, "second": {"300 K": [-406, -215, -70, null], "600 K": [-497, -302, -129, null], "900 K": [-557, -361, -180, -100]}, "third": {"300 K": [-407, -216, -71, null], "600 K": [-498, -303, -128, null], "900 K": [-552, -356, -171, -56]}}, "conductivity_over_relaxation_time_1e18_per_ohm_m_s": {"300 K": [0.054, 0.54, 5.0, null], "600 K": [0.051, 0.51, 4.8, null], "900 K": [0.048, 0.48, 4.5, 32]}, "conductivity_over_relaxation_time_by_axis_1e18_per_ohm_m_s": {"best conducting": {"300 K": [0.067, 0.66, 6.1, null], "600 K": [0.063, 0.62, 5.9, null], "900 K": [0.059, 0.59, 5.6, 42]}, "second": {"300 K": [0.049, 0.48, 4.5, null], "600 K": [0.046, 0.46, 4.3, null], "900 K": [0.043, 0.43, 4.1, 32]}, "third": {"300 K": [0.048, 0.47, 4.5, null], "600 K": [0.045, 0.45, 4.3, null], "900 K": [0.042, 0.42, 4.0, 23]}}, "fermi_level_above_the_conduction_band_bottom_eV": {"300 K": [-0.06, 0.01, 0.14, null], "600 K": [-0.17, -0.04, 0.13, null], "900 K": [-0.31, -0.12, 0.09, 0.48]}, "conductivity_mass_in_electron_masses": {"300 K": [0.52, 0.52, 0.56, null], "600 K": [0.55, 0.55, 0.58, null], "900 K": [0.59, 0.59, 0.62, 0.88]}, "seebeck_mass_in_electron_masses": {"300 K": [0.51, 0.51, 0.52, null], "600 K": [0.52, 0.52, 0.53, null], "900 K": [0.54, 0.54, 0.56, 0.97]}, "highest_power_factor_over_relaxation_time_1e10_W_per_m_K2_s": {"300 K": 2.9, "600 K": 11, "900 K": 22}, "doping_at_that_power_factor_per_cm3": {"300 K": 3e+19, "600 K": 1e+21, "900 K": 1e+21}, "seebeck_coefficient_at_that_power_factor_microvolt_per_K": {"300 K": -135, "600 K": -59, "900 K": -84}, "with_a_coefficient_of_at_least_100_microvolt_per_K": {"highest_power_factor_over_relaxation_time_1e10_W_per_m_K2_s": {"600 K": 8.0, "900 K": 17}, "doping_at_that_power_factor_per_cm3": {"600 K": 9e+19, "900 K": 4e+20}, "seebeck_coefficient_at_that_power_factor_microvolt_per_K": {"600 K": -136, "900 K": -101}}, "gap_of_these_bands_eV": 2.03}, "ground_state": {"method": "r²SCAN+rVV10", "program": "dft", "energy_above_hull_meV_per_atom": 43, "magnetic_order": "none"}, "notes_on_the_results": {"notes": ["The bands are r²SCAN's, corrected by a fit to HSE06's own levels at 53 k-points. Near the edges the fit misses a point that is left out of it by about 3 meV, on average.", "The bands have a gap of 2.03 eV, against a gap of 1.39 eV in r²SCAN with spin–orbit coupling.", "Within 0.3 eV of their bottom, the conduction bands have minima at the zone-boundary point k = (1, 0, 0) (one valley). Here k is in the reciprocal axes of the conventional cell. Valleys with a barrier of under 15 meV between them count as one.", "A null Seebeck coefficient at one doping is where the Fermi level would lie over 0.5 eV beyond the gap, which wasn't calculated.", "The highest power factor is sought among the dopings of 10¹⁷ to 10²¹ per cm³ that give the coefficient the carriers' own sign, and leave the Fermi level within 0.5 eV of the gap. At 600 and 900 K it is still rising at one of those limits. At 600 and 900 K its coefficient is under 100 μV/K in size, so the carriers' own conduction of heat would leave a poor thermoelectric."]}, "run_times": {"this_property": ["r²SCAN single point, 2 runs (6 atoms): 10 s (60 k-points) and 18 s (6×6×6 k-mesh) on 4 vCPUs (AMD EPYC).", "r²SCAN single point with band energies, 2 runs (6 atoms, 60 k-points): 10 s (bands at 15 k-points) and 23 s (bands at 117 k-points) on 4 vCPUs (AMD EPYC).", "r²SCAN+SOC single point with band energies, 6 runs (6 atoms, 60 k-points): from 11 s (bands at 16 k-points) to 24 s (bands at 109 k-points) on 16 vCPUs (AMD EPYC), summing to 1.9 min.", "r²SCAN+SOC single point with band energies (6 atoms, 60 k-points, bands at 10 k-points): 20 s on 4 vCPUs (AMD EPYC).", "Gaussian-process model of a hybrid's correction to the bands, 3 runs: 1 to 2 s each on 4 vCPUs (AMD EPYC), summing to 5 s.", "HSE06+SOC single point with band energies, 2 runs (6 atoms, 3×3×3 k-mesh, light settings): 81 s (bands at 19 k-points) and 1.7 min (bands at 24 k-points) on 16 vCPUs (AMD EPYC).", "BoltzTraP2, band interpolation and Boltzmann transport (6 atoms, 12 bands, 362 irreducible k-points): 9 s on 4 vCPUs (AMD EPYC).", "BoltzTraP2, band interpolation and search for valleys (6 atoms, 12 bands, 362 irreducible k-points): 4 s on 4 vCPUs (AMD EPYC).", "Together these used 86 vCPU-minutes."]}}